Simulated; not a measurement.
{"formula": "Sc3In", "space_group": "Pm-3m", "property": "plasma frequency and Fermi velocity", "method": {"name": "r²SCAN", "program": "The DFT code and BoltzTraP2 26.3.1", "known_error": "In our tests on 28 metals, its plasma frequencies missed the measured ones by 13% in the median and were mostly too high, most of all in the magnets Fe and FeSn, at 1.7 and 2.6 times the measured."}, "notes": ["BoltzTraP2 interpolated the bands from 110 irreducible k-points. The sums over the Fermi surface are at 300 K, without spin–orbit coupling. The plasma frequency is Drude's, unscreened. All electrons are taken to have one mean free path λ, which isn't calculated. Correlations that make electrons heavier are left out.", "These are the figures of the magnetic order that is given, and can change much with that order.", "The remaining notes are on the crystal's structure and ground state.", "A real form can lie above another if it is made at high pressure or temperature. DFT can also misrank two forms, as r²SCAN puts rutile above anatase, and hcp Co above bcc.", "r²SCAN can give a metal moments that are too large, or that the real one lacks, and can choose the wrong order."], "values": {"plasma_frequency_eV": 2.71, "rms_fermi_velocity_1e5_m_per_s": 3.34, "resistivity_times_mean_free_path_1e-16_ohm_m2": 23.9, "spin_polarisation_of_current_percent": 42}, "structure": {"cell": {"a": 4.525}, "sites": [["Sc", "3c", 0, 0.5, 0.5], ["In", "1a", 0, 0, 0]], "relaxed_in": "r²SCAN", "starting_structure": "a calculated one from the Materials Project"}, "ground_state": {"method": "r²SCAN", "program": "dft", "energy_above_hull_meV_per_atom": 17, "magnetic_order": "ferromagnetic"}, "notes_on_the_results": {"notes": ["The mean plasma frequency is 2.28 eV for the majority spin and 1.46 eV for the minority spin, which add in squares. In these sums the two spins have 0.50 and 0.08 states per eV and atom, with root-mean-square velocities of 3.04 and 4.78 × 10⁵ m/s. With one relaxation time, the current's spin polarisation is 42%, in favour of the majority spin.", "The remaining notes are on the crystal's structure and ground state.", "The crystal lies 17 meV per atom above another structure of this formula, a measured one (COD 2310365) in space group P6_3/mmc."]}, "run_times": {"this_property": ["r²SCAN single point with band energies, 2 runs (4 atoms, 3,456 k-points, spin-polarised): 16 s (bands at 44 k-points) and 18 s (bands at 110 k-points) on 4 vCPUs (AMD EPYC).", "r²SCAN single point with band energies (4 atoms, 3,456 k-points, bands at 320 k-points, spin-polarised): 10 s on 16 vCPUs (AMD EPYC).", "BoltzTraP2, band interpolation and Boltzmann transport, 2 runs (4 atoms, 10 bands): 5 s (44 irreducible k-points) and 5 s (110 irreducible k-points) on 4 vCPUs (Intel Xeon).", "Together these used 5.6 vCPU-minutes."]}}